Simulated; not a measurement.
{"formula": "Ba2PaWO6", "space_group": "Fm-3m", "property": "band gap", "method": {"name": "HSE06, without phonons or spin–orbit coupling", "program": "dft", "known_error": "In our one test on a magnet of a 4d or 5d metal HSE06's gap was about 2 eV wider than the measured one, and in 44 magnetic insulators of 3d metals it missed by 0.7 eV on average."}, "notes": ["Whether the gap is direct is judged in the zone of the magnetic cell, which is twice as large as the crystal's primitive cell and folds its bands.", "Spin–orbit coupling, which is left out, may narrow this gap, as it does those of UO₃'s forms by 0.4 to 1.0 eV (Wei et al., 2025).", "Without it, HSE06's gaps for four of those are 0.3 to 1.3 eV wider than the measured ones.", "An atomic sphere holds only a third to three quarters of a 4d or 5d ion's spin.", "The remaining notes are on the crystal's structure and ground state.", "Few compounds of Pa have been made, so a missing competing phase is likelier than usual.", "The gap in r²SCAN+U may be too narrow, but a U on Mo or W can also open a gap in a crystal that is really a metal.", "The magnetic orders were compared without spin–orbit coupling, which is strong on W, and can change which is lowest.", "r²SCAN+U can choose the wrong magnetic order, or give one to a crystal that really has none."], "caution": "Some of these results are doubtful; see the notes after them.", "values": {"band_gap_eV": 1.49, "gap_type": "indirect", "least_direct_gap_eV": 1.63, "band_gap_with_spin_orbit_eV": null, "sizes_of_the_largest_moments_within_atomic_spheres_μB": {"W": 1.33}}, "structure": {"cell": {"a": 8.565}, "sites": [["Ba", "8c", 0.25, 0.25, 0.25], ["Pa", "4a", 0, 0, 0], ["W", "4b", 0.5, 0.5, 0.5], ["O", "24e", 0.2532, 0, 0]], "relaxed_in": "r²SCAN+U (U = 3 eV on W)", "starting_structure": "a calculated one from the Alexandria database"}, "ground_state": {"method": "r²SCAN+U", "program": "dft", "energy_above_hull_meV_per_atom": 78, "band_gap_eV": 1.29, "band_gap_with_spin_orbit_eV": 1.26, "magnetic_order": "antiferromagnetic"}, "notes_on_the_results": {"notes": ["HSE06 can hold up moments and open a false gap in a compound of a 4d or 5d metal that is really a metal, as many ruthenates and molybdates are.", "HSE06 with spin–orbit coupling isn't set up here for magnets. The change that the coupling makes in r²SCAN+U would leave a gap of 1.46 eV, but what it does to this partly filled shell there needn't hold in HSE06.", "The remaining notes are on the crystal's structure and ground state.", "The lowest calculated mixture of competing phases rests on the fitted energy of W, with which that metal's compounds are usually off by 0.1 eV for each of its atoms, and seldom by over 0.3. Alloys and other metal-rich compounds of W are left out in r²SCAN+U, and one of them might lower the mixture."]}, "run_times": {"this_property": ["HSE06 single point with band energies (20 atoms, 32 k-points, bands at 1 k-point, spin-polarised): 3.4 min on 16 vCPUs (AMD EPYC).", "PBEsol+U single point (20 atoms, 8 k-points, spin-polarised): 10 s on 4 vCPUs (AMD EPYC).", "HSE06 single point (20 atoms, 32 k-points, spin-polarised): 2.3 min on 16 vCPUs (AMD EPYC).", "Together these used 92 vCPU-minutes."]}}